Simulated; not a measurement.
{"formula": "Fe4Zn3", "space_group": "I4/mmm", "property": "Bader charges", "method": {"name": "r²SCAN, with Bader's analysis of the density", "program": "our DFT code", "known_error": "In our tests on over 100 crystals, our DFT code's and VASP's mean charges of an element differed by 0.01 e in the median, and by about 0.3 e at most, in perchlorates, where our DFT code's match a calculation with all the electrons."}, "notes": ["A Bader charge is not an oxidation state: in a salt it's usually smaller, and in an alloy it also counts how the atoms share the space.", "Our own script averages the atoms' charges, and gives any maximum of the density on a bond between two like atoms of a non-metal or metalloid to those atoms.", "Electrons between the atoms, as in an electride, count as an atom's unless the density has a maximum there.", "The remaining notes are on the crystal's structure and ground state.", "r²SCAN puts the magnetic metals Cr, Fe and Co too low in energy beside many of their compounds, so one that has been made can seem unstable, most of all where that element is among its competing phases.", "r²SCAN can give a metal moments that are too large, or that the real one lacks, and can choose the wrong order."], "structure": {"cell": {"a": 2.979, "c": 19.939}, "sites": [["Fe", "4e", 0, 0, 0.1356], ["Fe", "4e", 0, 0, 0.4248], ["Zn", "2a", 0, 0, 0], ["Zn", "4e", 0, 0, 0.2893]], "relaxed_in": "r²SCAN", "starting_structure": "a calculated one from the Alexandria database"}, "values": {"mean_charges_e": {"Fe": 0.05, "Zn": -0.07}, "mean_basin_volumes_Å3": {"Fe": 12.1, "Zn": 13.3}}, "ground_state": {"method": "r²SCAN", "program": "our DFT code", "energy_above_hull_meV_per_atom": 58, "magnetic_order": "antiferromagnetic"}, "run_times": {"this_property": ["Our DFT code, r²SCAN single point with Bader charges (14 atoms, 576 k-points, spin-polarised): 23 s on 16 vCPUs (AMD EPYC)."]}}